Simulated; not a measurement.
{"formula": "RbSb2Se4", "space_group": "P-1", "property": "Seebeck coefficient against doping and temperature", "of": {"carriers": "holes"}, "method": {"name": "Boltzmann equation at a constant relaxation time, on HSE06's bands with spin–orbit coupling, as our own script fitted them to its levels and r²SCAN's", "program": "The DFT code and BoltzTraP2 26.3.1", "known_error": "In our only tests with gaps over 1 eV in r²SCAN, on three oxides and TiCoSb, whose gaps reach 2.2 eV, it fell short of all 14 measured coefficients, typically by a third. Our checks add no k-points between the lines that a note describes, so a value can occasionally be off by several times what they show, above all where many bands cross near an edge, as in a supercell."}, "notes": ["Each mass is that of one parabolic band with as many holes and the same conductivity or Seebeck coefficient.", "The values without an axis are for grains of all orientations side by side. In so low a symmetry the axes are the conductivity's principal ones, which are found anew at each doping and temperature.", "While one sign of carrier conducts, the coefficient depends on how the relaxation time changes with energy, and not on its length. The second set of values has scattering in proportion to the density of states, which in doped crystals missed measurements by more, nearly always falling short, and sometimes had the wrong sign.", "The highest power factor is sought among the dopings of 10¹⁷ to 10²¹ per cm³ that give the coefficient the carriers' own sign, and leave the Fermi level within 0.5 eV of the gap.", "Doping only moves the Fermi level in the static crystal's bands, which is crude at 10²¹ per cm³. Phonon drag and polarons are left out, and whether the crystal can be so doped or so heated isn't calculated.", "The remaining notes are on the crystal's structure and ground state.", "The gap in r²SCAN+rVV10 is typically 20 to 30% too narrow, by our tests."], "structure": {"cell": {"a": 6.486, "b": 7.04, "c": 9.636, "alpha": 80.87, "beta": 85.76, "gamma": 74.5}, "sites": [["Rb", "2i", 0.1759, 0.183, 0.0618], ["Sb", "2i", 0.1595, 0.1858, 0.5436], ["Sb", "2i", 0.439, 0.5999, 0.6678], ["Se", "2i", 0.0871, 0.4881, 0.7148], ["Se", "2i", 0.2182, 0.8527, 0.3847], ["Se", "2i", 0.3232, 0.9335, 0.771], ["Se", "2i", 0.3926, 0.5944, 0.0847]], "relaxed_in": "r²SCAN+rVV10", "starting_structure": "a calculated one from the Materials Project"}, "values": {"net_doping_per_cm3": [1e+18, 1e+19, 1e+20, 1e+21], "seebeck_coefficient_microvolt_per_K": {"300 K": [527, 330, 146, 46], "600 K": [613, 415, 223, 73], "900 K": [665, 467, 272, 100]}, "seebeck_coefficient_with_scattering_by_density_of_states_microvolt_per_K": {"300 K": [487, 292, 120, 0], "600 K": [568, 370, 177, 14], "900 K": [610, 412, 216, 40]}, "seebeck_coefficient_by_axis_microvolt_per_K": {"best conducting": {"300 K": [534, 338, 153, 45], "600 K": [619, 421, 228, 71], "900 K": [667, 469, 273, 95]}, "second": {"300 K": [527, 330, 145, 34], "600 K": [608, 410, 216, 64], "900 K": [657, 459, 264, 94]}, "third": {"300 K": [501, 303, 112, 76], "600 K": [602, 405, 222, 105], "900 K": [681, 484, 295, 136]}}, "conductivity_over_relaxation_time_1e18_per_ohm_m_s": {"300 K": [0.032, 0.32, 3.0, 23], "600 K": [0.028, 0.28, 2.7, 21], "900 K": [0.024, 0.24, 2.4, 18]}, "conductivity_over_relaxation_time_by_axis_1e18_per_ohm_m_s": {"best conducting": {"300 K": [0.049, 0.48, 4.8, 40], "600 K": [0.045, 0.45, 4.4, 35], "900 K": [0.04, 0.39, 3.9, 30]}, "second": {"300 K": [0.035, 0.35, 3.3, 21], "600 K": [0.03, 0.3, 2.9, 19], "900 K": [0.025, 0.25, 2.4, 17]}, "third": {"300 K": [0.014, 0.13, 1.0, 9.2], "600 K": [0.0098, 0.097, 0.88, 8.2], "900 K": [0.0085, 0.085, 0.82, 7.5]}}, "undoped_seebeck_coefficient_microvolt_per_K": {"900 K": -111}, "undoped_seebeck_coefficient_with_scattering_by_density_of_states_microvolt_per_K": {"900 K": -20}, "undoped_seebeck_coefficient_by_axis_microvolt_per_K": {"best conducting": {"900 K": -312}, "second": {"900 K": 303}, "third": {"900 K": -136}}, "undoped_conductivity_over_relaxation_time_1e18_per_ohm_m_s": {"900 K": 0.00058}, "undoped_conductivity_over_relaxation_time_by_axis_1e18_per_ohm_m_s": {"best conducting": {"900 K": 0.001}, "second": {"900 K": 0.00051}, "third": {"900 K": 0.00022}}, "undoped_carriers_of_each_sign_per_cm3": {"900 K": 1.1e+16}, "fermi_level_below_the_valence_band_top_eV": {"300 K": [-0.1, -0.04, 0.04, 0.24], "600 K": [-0.25, -0.13, 0.0, 0.22], "900 K": [-0.42, -0.24, -0.06, 0.2]}, "conductivity_mass_in_electron_masses": {"300 K": [0.87, 0.88, 0.93, 1.2], "600 K": [0.99, 1.0, 1.0, 1.4], "900 K": [1.2, 1.2, 1.2, 1.6]}, "seebeck_mass_in_electron_masses": {"300 K": [1.3, 1.3, 1.3, 1.5], "600 K": [1.3, 1.3, 1.3, 1.3], "900 K": [1.3, 1.3, 1.3, 1.2]}, "highest_power_factor_over_relaxation_time_1e10_W_per_m_K2_s": {"300 K": 6.5, "600 K": 16, "900 K": 23}, "doping_at_that_power_factor_per_cm3": {"300 K": 9e+19, "600 K": 3e+20, "900 K": 4e+20}, "seebeck_coefficient_at_that_power_factor_microvolt_per_K": {"300 K": 157, "600 K": 147, "900 K": 167}, "gap_of_these_bands_eV": 1.56}, "ground_state": {"method": "r²SCAN+rVV10", "program": "dft", "energy_above_hull_meV_per_atom": 0, "magnetic_order": "none"}, "notes_on_the_results": {"notes": ["The bands are r²SCAN's, corrected by a fit to HSE06's own levels at 37 k-points. Near the edges the fit misses a point that is left out of it by about 7 meV, on average.", "The bands have a gap of 1.56 eV, against a gap of 1.22 eV in r²SCAN with spin–orbit coupling.", "Within 0.3 eV of their top, the valence bands have maxima at a point near k = (0.03, 0, −0.27) (2 valleys) and at a point near k = (0.45, 0.12, 0.29) (2 valleys, 0.19 eV lower). Here k is in the reciprocal axes of the conventional cell. Valleys with a barrier of under 15 meV between them count as one. Where two bands cross, the interpolation can make the crossing look like a valley.", "The sums count the calculated bands' states within 1.2 eV of the band edges, with BoltzTraP2's limit on the Fermi function's argument (fd._FD_XMAX) set to 60. For the second set, our script finds the mean squared velocity at each energy in bins of 0.005 meV, on up to eight randomly shifted k-meshes.", "BoltzTraP2 interpolated the bands from 2,747 k-points that symmetry leaves distinct, and misses further points near the edges by about 1 meV. The crystal's lattice planes lie up to 9.5 Å apart, so each k-point near a band edge was put on a line of 16 across the zone, at right angles to those planes. As a check, the sums were repeated with lines of half as many, and with a Fourier series that is smoother from one line to the next, each time with other random shifts. That changes the given tables of Seebeck coefficients and conductivities by 2% or less, with a coefficient's size taken as at least 86 μV/K and at most 500.", "The undoped values hang on the gap, and the coefficient above all on the assumption that electrons and holes have the same relaxation time. At 900 K they hold only for a perfect crystal, since a real one's defects can outnumber so few carriers. At 300 and 600 K so few carriers cross the gap that they aren't given."]}, "run_times": {"this_property": ["r²SCAN single point, 2 runs (14 atoms): 9 s (24 k-points) and 23 s (100 k-points) on 4 vCPUs (AMD EPYC 9R45).", "r²SCAN single point with band energies, 4 runs (14 atoms, 24 k-points): from 20 s (bands at 15 k-points) to 59 s (bands at 61 k-points) on 4 vCPUs, summing to 2.7 min.", "r²SCAN+SOC single point with band energies, 12 runs (14 atoms, 24 k-points): from 11 s (bands at 11 k-points) to 2.1 min (bands at 69 k-points) on 16 vCPUs, summing to 15 min.", "Gaussian-process model of a hybrid's correction to the bands, 3 runs: 2 s each on 4 vCPUs (AMD EPYC), summing to 6 s.", "HSE06+SOC single point with band energies, 5 runs (14 atoms, 12 k-points, bands at 6 k-points, light settings): 1.7 to 3.1 min each on 32 vCPUs (Intel Xeon), summing to 12 min.", "r²SCAN+SOC single point with band energies, 29 runs (14 atoms, 24 k-points): from 48 s to 5.3 min (both of those: bands at 75 k-points) on 16 vCPUs (Intel Xeon), summing to 54 min.", "BoltzTraP2, band interpolation and Boltzmann transport, 3 runs (14 atoms, 10 bands): from 21 s (1,375 irreducible k-points) to 59 s (2,747 irreducible k-points) on 4 vCPUs (AMD EPYC), summing to 2.0 min.", "BoltzTraP2, band interpolation and search for valleys (14 atoms, 10 bands, 586 irreducible k-points): 5 s on 4 vCPUs (AMD EPYC).", "Together these used 25 vCPU-hours."]}}